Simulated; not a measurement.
{"film": "amorphous In–Ga–Zn oxide (In:Ga:Zn = 5:1:3)", "defect": "one added F", "method": "Plane-wave PAW DFT in our DFT code, at the one k-point (¼, ¼, ¼) and at the film's own fixed lattice. r²SCAN found the structures, with the middle of a smooth cutoff at 330 eV in the searches and then at 540 eV. HSE06, DD-PBE0 and HISS are single points at those structures, at 510 eV. DD-PBE0 has 1/ε∞ = 0.255 of exact exchange, by the film's calculated ε∞, and HISS is a double range-separated hybrid. An even number of electrons was relaxed without spin, and then tested for a lower magnetic state in r²SCAN, but not in the hybrids. \"HSE06, relaxed\" is no single point, but has each structure converged again in HSE06. At each charge DFT relaxed starting structures about the site. Where a first round of those gave a form of the wanted sort, with an even number of electrons, a learned potential proposed more. The lowest form of that sort was taken, which needn't be the lowest in the cell. Where hops were searched, it then settled, step by step, into any lower minimum that it reaches with its charge kept, either over less than 0.2 eV or, if that minimum is no hop away, by a way no higher than its lowest hop. The film wasn't annealed about it. Only the ion F⁻ was searched, between the film's atoms or in the place of an O that it pushes out. The first starts lay within about 3.5 Å of the chosen O, and were followed wherever they relaxed to. A formation energy has the Fermi level at the same method's conduction edge, counts F from ½F₂ at rest, and has Kumagai and Oba's correction for a charge's images. A site that has no such form, as one that traps nothing, has no value. Two sites that lead to one form count once. Each quantity is over the sites that have it in all the methods shown, if there are at least four, and a method that lacks over a fifth of its sites isn't shown. Any groups are by the metals about the defect's anion, or for a level or a filling about the O that was taken out.", "film's_making": "The film is modelled by 6 cubic, periodic and stoichiometric cells of 168 atoms, with no surface and no hydrogen of their own. A learned potential cooled each from a melt, at 10 K/ps from 1,900 to 700 K, at no pressure. 2 more of this film's cells were dropped for beginning to crystallise. r²SCAN relaxed the cells to zero pressure, though a cube keeps a shear stress of about 1 GPa, and aged them: it put a vacancy (neutral, and +2) or a proton at each O, or a hydride beside each metal atom, relaxed, undid that and relaxed again, and kept any form that was over 0.04 eV lower with no O–O or metal–metal bond. A wider search can still find lower ones. A sputtered or ALD film isn't made so, and its structure may differ.", "known_errors": {"levels": "At 30 sites of ten such defects in three compositions, r²SCAN's search was repeated with up to twice the starts and other random shakes. Of their 55 forms, 51 kept their energy within 0.05 eV. The other four differed by 0.3 to 0.5 eV (20 to 35% of r²SCAN's mean gap), two each way, so a search can miss a lower form. In cells four times as large, relaxed again in r²SCAN at the lower cutoff and with no new search, 55 formation energies moved by 0.13 eV, and 39 levels by 0.12 (root mean squares; both about 9% of that gap). Those of charged added O, of two holes and of two trapped electrons moved by up to 0.5. At the same structures, 16 r²SCAN levels differed in VASP by 0.04 eV, and 47 formation energies by 0.08 (root mean squares; 3 and 6% of that gap)."}, "lab_check": {"levels": "No energy or level of this defect in an amorphous film was compared with a measurement, so those and their trends with composition are unchecked. In crystals, the enthalpies of making ZnF₂ and GaF₃ from their metals' oxides and F₂, with O₂ given off, were compared with measured ones, at 298 K and with r²SCAN's harmonic modes. HSE06's were 2.5% off (0.05 eV for each F; a root mean square), within our bar of 0.2 eV, r²SCAN's and DD-PBE0's 3%, and HISS's 6%. HSE06's gap of amorphous InGaZnO₄ is 21% under measured ones, and DD-PBE0's and HISS's are 8 to 9% over."}, "density_g/cm³": 6.31, "sites": "12 in 6 cells, each an O that was chosen at random, apart from its cell's others", "of_which_had_their_hops_searched,_and_so_could_settle_lower": 12, "mean_gap_eV": {"r²SCAN": 1.08, "HSE06": 2.14, "DD-PBE0": 2.88, "HISS": 3.05, "HSE06, relaxed": 2.19}, "the formation energy at charge −1, in eV": {"sites": 12, "mean": {"r²SCAN": -2.91, "HSE06": -2.82, "DD-PBE0": -3.17, "HISS": -3.49, "HSE06, relaxed": -2.85}, "standard_deviation": {"r²SCAN": 0.31, "HSE06": 0.3, "DD-PBE0": 0.3, "HISS": 0.29, "HSE06, relaxed": 0.3}, "least": {"r²SCAN": -3.57, "HSE06": -3.43, "DD-PBE0": -3.77, "HISS": -4.06, "HSE06, relaxed": -3.45}, "most": {"r²SCAN": -2.52, "HSE06": -2.39, "DD-PBE0": -2.74, "HISS": -3.03, "HSE06, relaxed": -2.42}}}